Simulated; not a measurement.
{"title": "V dissolved in Re", "series": ["Guests in Re, on the host's site", "V in elemental metals, on the host's site"], "method": "Plane-wave PAW DFT in our DFT code, in a neutral periodic cell of the ideal crystal, of fixed size, at 0 K, with no zero-point energy or spin–orbit coupling. The learned potential PET-OMat-S 1.0 proposed starting structures, and gives none of the values. r²SCAN relaxed them with quicker settings: a 2×2×2 k-mesh, a smearing of 0.2 eV, coarser grids, larger cores for a host's late metals, and plane waves that fade out around 390 eV. r²SCAN's energies are single points at those structures, on a 6×6×5 mesh (interpolated from a coarser one) with that cutoff at 450 eV and a search for lower electronic and magnetic states, and are extrapolated from a smearing of 0.1 eV to none. PBEsol, RPBE and optB86b-vdW gave single points on the coarse mesh, with spin only where r²SCAN has moments and with those structures stretched to each one's own lattice, and take r²SCAN's correction for the mesh.", "definitions": "A solution energy is that of putting one guest atom in the crystal, and is positive where that costs energy. The guest comes from body-centred cubic V. A removed host atom joins the host. A relaxation volume is by how much the defect would swell the crystal at a fixed shape (which the bulk modulus also assumes), from the cell's pressure. The strain energy is roughly what that swelling would take off the solution energy, and hasn't been taken off. A route's highest saddle includes the making of any vacancy, and so is its activation energy in equilibrium, along its easiest direction. Routes and sites that aren't listed aren't compared, and may be lower.", "known_errors": "These solution energies haven't been checked against measurements. In metals, solutes' activation energies by vacancies were on average 6% off the measured ones, and their differences 74%. That misses our mark for the differences. In tests, a final mesh 1.6 times as dense moved 9 solution energies by 0.03 eV on average (0.9% of their size, and 0.06 eV at most). Cells of twice the size moved 15 solution energies by 0.05 eV on average (1.4% of their size, and 0.19 eV at most). VASP in our DFT code's place moved 9 solution energies by 0.01 eV on average (0.3% of their size, and 0.03 eV at most).", "host": {"name": "Re", "structure": "hexagonal close-packed", "space_group": "P6_3/mmc (194)", "r²SCAN lattice constants, Å": [2.759, 2.759, 4.46], "r²SCAN bulk modulus, GPa": 387, "supercell": "96 sites, at least 11.04 Å from their images"}, "sites": {"on the Re site": {"solution energy, eV": {"r²SCAN": 0.35, "PBEsol": 0.35, "RPBE": 0.31, "optB86b-vdW": 0.31}, "agreement": "r²SCAN, PBEsol, RPBE and optB86b-vdW put it from 0.31 to 0.35 eV, a spread of 11% of r²SCAN's value.", "in r²SCAN": {"guest's nearest atoms' distances, Å": {"Re": [2.73, 2.73, 2.73, 2.73, 2.75, 2.75, 2.76, 2.76, 2.76, 2.76, 2.77, 2.77]}, "guest's Bader charge, e": 1.09, "guest's Bader volume, Å³": 9.3, "guest's moment, μB": 0.0, "relaxation volume, Å³": -0.9, "those distances in the perfect crystal, Å": {"Re": [2.74, 2.74, 2.74, 2.74, 2.74, 2.74, 2.76, 2.76, 2.76, 2.76, 2.76, 2.76]}, "guest's distance from the site, Å": 0.03, "largest move of a host atom, Å": 0.03, "strain energy of the fixed cell, eV": 0.0, "atoms around the guest (x y z from it, Å)": "Re 1.34 -0.77 -2.25; Re 1.34 -0.77 2.25; Re 2.73 0.01 0.00; Re 1.35 -2.37 0.00; Re 1.34 2.40 0.00; Re -1.40 -2.36 0.00; Re -0.03 1.60 -2.25; Re -0.03 1.60 2.25; Re -1.41 -0.77 2.25; Re -1.41 -0.77 -2.25; Re -1.40 2.39 0.00; Re -2.77 0.01 0.00"}}}, "compared": {"each route's highest saddle over the guest on its lowest site, eV": {"by vacancies": {"r²SCAN": 4.58, "PBEsol": 4.93, "RPBE": 4.45, "optB86b-vdW": 4.74}}}, "run_times": ["r²SCAN relaxation of the perfect supercell, in our DFT code (96 atoms): 49 s on 16 vCPUs (AMD EPYC).", "r²SCAN single points at the full cutoff, on the fine mesh with a search for lower electronic states, and on the coarse mesh, in our DFT code (96 atoms): 520 s on 16 vCPUs (AMD EPYC).", "single points in PBEsol, RPBE, optB86b-vdW, in our DFT code (96 atoms): 114 s on 8 vCPUs (AMD EPYC).", "relaxations of a reference crystal or molecule in each functional, in our DFT code, 4 runs (1 to 2 atoms): 6 to 14 s each on 8 vCPUs (AMD EPYC).", "a search for single sites' forms with the learned potential PET-OMat-S 1.0, which only proposes structures (96 atoms): 49 s on 4 vCPUs (AMD EPYC).", "r²SCAN relaxations of one site, in our DFT code (96 atoms): 199 s on 8 vCPUs (AMD EPYC 9755).", "r²SCAN single points at the full cutoff, on the fine mesh with a search for lower electronic states, and on the coarse mesh, in our DFT code (96 atoms): 44 s on one H100.", "single points in PBEsol, RPBE, optB86b-vdW, in our DFT code (96 atoms): 15 s on one H100."]}